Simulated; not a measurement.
{"formula": "Y6Ag5Bi", "space_group": "Immm", "property": "relaxed structure and formation energy", "method": {"name": "r²SCAN", "program": "dft", "known_error": "On alloys and other crystals with few anions or none in our tests, it missed measured formation enthalpies by 0.05 eV per atom and volumes by 1.5% on average. Its competing phases and elements may have used any of our builds. Put on one zero, their energies agreed within 0.13 meV per atom in nine of ten, but about one magnetic run in fifty ended in another state."}, "notes": ["A learned potential took the relaxation's first steps, and DFT finished it. No distortion of lower symmetry was looked for, except any that an order of spins or orbitals brings, so the crystal may be unstable against one.", "The values with spin–orbit coupling rest on a further run, with no atom moved. All the others leave it out.", "The hull is built from a list of measured and predicted phases of these elements, in the same method. Most of those were relaxed by a learned potential and then loosely by DFT, which in a few left the potential's cell as it was.", "In our tests the cohesive energies of 22 transition metals missed by 0.4 eV per atom on average, and a compound carries its elements' errors in proportion.", "Without spin–orbit coupling, which lowers free atoms of Tl, Pb, Bi and Po, the cohesive energy is too high.", "The states at the Fermi level are averaged over about 0.1 eV.", "A label such as Y1 counts that element's sites, in the structure's order.", "The formation energy is relative to hcp Y (ferromagnetic in r²SCAN, unlike the real metal; the moments lower that metal by about 40 meV per Y atom), fcc Ag and rhombohedral Bi.", "Our list of phases has no other structure of this formula, so none was compared."], "values": {"formation_energy_eV_per_atom": -0.4, "energy_above_hull_meV_per_atom": 58, "cohesive_energy_eV_per_atom": 3.85, "band_gap_eV": 0.0, "states_at_fermi_level_per_eV_per_atom": 0.7, "unenhanced_sommerfeld_coefficient_mJ_per_K2_per_mol_of_atoms": 1.65, "density_g_per_cm3": 7.17, "volume_Å3_per_atom": 24.75, "magnetic_order": "none", "formation_energy_with_spin_orbit_eV_per_atom": -0.396, "band_gap_with_spin_orbit_eV": 0.0, "states_at_fermi_level_with_spin_orbit_per_eV_per_atom": 0.69, "dimensions_of_bonding": 3, "is_polar": false, "nearest_neighbours_Å": {"Y–Ag": 3.02, "Y–Bi": 3.21}, "neighbours": {"Y1": "6 Ag (2 at 3.12, 2 at 3.15 and 2 at 3.34 Å), 2 Bi at 3.21 Å and 6 Y (1 at 3.51, 4 at 3.73 and 1 at 3.81 Å)", "Y2": "7 Ag at 3.02 to 3.23 Å, 1 Bi at 3.27 Å and 6 Y (3 at 3.59, 1 at 3.72 and 2 at 3.73 Å)", "Ag1": "8 Y (4 at 3.12 and 4 at 3.23 Å), 2 Bi at 3.66 Å and 4 Ag at 3.67 Å", "Ag2": "8 Y (6 at 3.15 and 2 at 3.17 Å) and 6 Ag (2 at 3.60, 2 at 3.66 and 2 at 3.67 Å)", "Ag3": "8 Y (2 at 3.02, 4 at 3.18 and 2 at 3.34 Å), 4 Ag (2 at 3.60 and 2 at 3.66 Å) and 2 Bi at 3.77 Å", "Bi": "8 Y (4 at 3.21 and 4 at 3.27 Å) and 6 Ag (2 at 3.66 and 4 at 3.77 Å)"}, "lowest_mixture_of_other_formulas": [{"formula": "YAg", "space_group": "Pm-3m", "share_of_atoms": 0.833, "formation_energy_eV_per_atom": -0.323, "structure_is_from": "the Materials Project"}, {"formula": "YBi", "space_group": "Fm-3m", "share_of_atoms": 0.167, "formation_energy_eV_per_atom": -1.128, "structure_is_from": "the Materials Project"}], "energy_above_that_mixture_meV_per_atom": 58}, "structure": {"cell": {"a": 5.166, "b": 7.317, "c": 15.716}, "sites": [["Y", "4g", 0, 0.2399, 0], ["Y", "8l", 0, 0.2545, 0.3292], ["Ag", "2b", 0, 0.5, 0.5], ["Ag", "4i", 0, 0, 0.1661], ["Ag", "4j", 0.5, 0, 0.3256], ["Bi", "2c", 0.5, 0.5, 0]], "relaxed_in": "r²SCAN", "before_relaxation": {"source": "a calculated one from the Alexandria database", "space_group": "Immm", "cell": {"a": 5.211, "b": 7.338, "c": 15.762}, "sites": [["Y", "4g", 0, 0.2405, 0], ["Y", "8l", 0, 0.2548, 0.3293], ["Ag", "2b", 0, 0.5, 0.5], ["Ag", "4i", 0, 0, 0.1661], ["Ag", "4j", 0.5, 0, 0.3287], ["Bi", "2c", 0.5, 0.5, 0]]}}, "notes_on_the_results": {"notes": ["No lower state came from starting with parallel or opposed spins."]}, "run_times": {"relaxation_and_ground_state": ["The learned potential PET-MAD, first guess at the structure, which DFT may not use (12 atoms): 13 s on 4 vCPUs (Intel Xeon).", "r²SCAN single point, 3 runs (12 atoms): from 11 s (135 k-points, light settings) to 22 s (36 k-points, spin-polarised) on 4 vCPUs (AMD EPYC), summing to 47 s.", "r²SCAN single point, 9 runs: from 10 s (12 atoms, 135 k-points, spin-polarised, light settings) to 35 s (24 atoms, 64 k-points, spin-polarised, light settings) on 16 vCPUs (AMD EPYC), summing to 3.0 min.", "r²SCAN relaxation, 2 runs (12 atoms, 4 steps): 15 s (135 k-points) and 18 s (320 k-points) on 16 vCPUs (AMD EPYC).", "r²SCAN single point with band energies (12 atoms, 160 k-points, bands at 162 k-points): 17 s on 16 vCPUs (AMD EPYC).", "r²SCAN single point with density of states (12 atoms, 72 k-points, 576-point k-mesh for the density of states): 16 s on 16 vCPUs (AMD EPYC).", "r²SCAN+SOC single point with density of states (12 atoms, 72 k-points, 576-point k-mesh for the density of states): 34 s on 16 vCPUs (AMD EPYC).", "Together these used 79 vCPU-minutes."]}}